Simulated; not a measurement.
{"material": "amorphous Mg₅₀Si₅₀ oxynitride with 20% N", "family": "silicate glasses and oxynitrides", "design": {"base": "Si", "second": "Mg", "second_percent": 50, "third": null, "third_percent": 0, "fourth": null, "fourth_percent": 0, "nitrogen": 20}, "nominal_atomic_percent": {"Mg": 21.15, "N": 11.54, "O": 46.15, "Si": 21.15}, "method": "One cell of this glass, which learned potentials quenched from the melt and DFT then relaxed. One cell's values scatter about the glass's. Springs kept the hot anions from pairing. So fast a quench leaves more disorder than a real glass has, and the composition may really crystallise or unmix. VASP then calculated the cells in r²SCAN+rVV10 at one k-point, without spin. A cell counts as relaxed if no force is over 0.15 eV/Å. A learned potential proposes how the ions follow a strain or a field, and directions in which it slides are pinned. That can leave one cell's modulus a fifth too high. The moduli are Voigt's averages, an upper bound. Neighbours are counted within 1.32 times the cation's usual distance to its three nearest anions, and their means are over the cations. The mean bond length averages each kind of bond's median. The formation energy is from the elements' crystals and molecules, whose runs had their own cutoff and k-meshes, with no correction. The electrons' responses are plain r²SCAN's. The spectrum is of independent electrons on a finer mesh, with the empty bands raised by HSE06's shift. Tauc's line is fitted where α is 30,000 to 200,000 per cm, and no gap is given where it ends well below the cells' lowest transitions. The index is at 633 nm, from ε∞ in a finite field, with that spectrum's dispersion.", "check_against_measurements": {"summary": "Against measurements on dense films and bulk glasses of oxides and oxynitrides, this method's mean error, and its root-mean-square error in a change, were: density 1% low and 5% (45 cases); Young's modulus 18% low and 21% (29 cases); index 1% high and 3% (34 cases); dielectric constant κ 3% low and 37% (76 cases); Tauc gap 13% low and 23% (31 cases, and 1 with no value). Over amorphous materials of all sorts, they were 1% high and 2% for 50 bond lengths, and 1% high and 13% for 53 coordination numbers. No formation energy or thermal conductivity was compared.", "properties": {"density": {"bar": "met", "least_change_taken_as_resolved": "12%"}, "Young's modulus": {"bar": "missed, with an error in a change of 21% (23% among films), against a bar of 11% and 64% for predicting no change", "least_change_taken_as_resolved": "26%"}, "refractive index": {"bar": "missed, with an error in a change of 4.1% among films, against a bar of 3.5% and 19% for predicting no change", "least_change_taken_as_resolved": "7%"}, "dielectric constant κ": {"bar": "missed, with an error in a change of 37% (45% among films), against a bar of 15% and 90% for predicting no change", "least_change_taken_as_resolved": "45%"}, "Tauc gap": {"bar": "missed, with an error in a change of 23%, against a bar of 9% and 39% for predicting no change", "least_change_taken_as_resolved": "26%"}, "mean bond length": {"bar": "missed, with an error in a change of 2.7% among films, against a bar of 2% and 22% for predicting no change", "least_change_taken_as_resolved": "4%"}, "mean coordination number": {"bar": "missed, with an error in a change of 13% (15% among films), against a bar of 10% and 69% for predicting no change", "least_change_taken_as_resolved": "17%"}}}, "atoms_in_the_cell": {"Mg": 22, "N": 12, "O": 48, "Si": 22}, "density_g_per_cm3": 2.941, "youngs_modulus_gpa": 132.527, "mean_coordination": 4.5, "mean_bond_length_angstrom": 1.885, "formation_energy_ev_per_atom": -2.584, "static_dielectric_constant": 9.036, "refractive_index": 1.708, "tauc_gap_ev": 5.139, "bulk_modulus_gpa": 94.543, "shear_modulus_gpa": 52.325, "electronic_dielectric_constant": 2.863, "hse06_gap_between_levels_at_gamma_ev": 4.427, "failures": [], "structure_from_the_learned_potential": {"cubic_cell_side_angstrom": 10.6, "positions_angstrom": {"Mg": [[3.769, 0.176, 4.059], [0.96, 3.969, 6.816], [1.229, 9.732, 5.134], [8.374, 7.226, 3.198], [5.458, 2.398, 3.2], [5.992, 7.605, 4.71], [5.31, 3.349, 8.141], [3.864, 4.682, 5.737], [7.835, 3.554, 7.12], [9.081, 5.741, 8.939], [8.468, 0.208, 9.97], [7.618, 4.552, 2.499], [6.409, 6.333, 0.226], [6.638, 10.393, 3.198], [2.061, 9.472, 1.633], [1.282, 1.847, 1.659], [3.472, 5.657, 8.608], [4.381, 9.263, 6.535], [0.854, 4.918, 10.544], [2.663, 2.383, 9.466], [8.677, 9.369, 5.277], [9.922, 8.346, 8.53]], "N": [[5.153, 5.235, 7.346], [8.265, 0.924, 5.49], [6.159, 7.805, 6.814], [10.496, 6.742, 7.362], [4.827, 7.759, 0.075], [9.735, 2.876, 7.138], [2.515, 2.852, 5.863], [1.984, 7.805, 5.423], [10.556, 2.514, 4.596], [10.109, 1.121, 9.185], [4.4, 5.402, 1.56], [9.387, 3.93, 9.806]], "O": [[3.876, 9.414, 8.624], [9.84, 8.351, 2.053], [5.683, 0.95, 4.559], [2.793, 0.939, 0.527], [10.145, 6.693, 10.339], [1.897, 1.197, 8.043], [9.083, 8.998, 10.204], [2.145, 8.716, 10.522], [0.113, 0.408, 6.431], [4.746, 4.012, 3.959], [4.006, 6.41, 4.244], [2.98, 7.607, 2.262], [6.44, 5.983, 3.381], [1.409, 4.181, 3.633], [2.437, 7.429, 8.115], [6.167, 10.424, 6.81], [8.511, 0.208, 2.215], [2.429, 1.67, 3.371], [4.089, 1.94, 7.943], [2.179, 3.55, 0.83], [7.194, 6.389, 8.996], [7.924, 7.062, 1.228], [1.101, 3.566, 8.847], [10.004, 2.522, 1.875], [10.321, 5.01, 5.462], [9.345, 5.022, 3.127], [4.04, 3.973, 9.7], [7.306, 8.787, 3.892], [10.167, 9.855, 4.121], [2.569, 6.06, 10.488], [4.46, 8.82, 4.564], [3.122, 0.151, 6.001], [7.417, 2.584, 2.821], [0.976, 9.459, 8.311], [6.319, 2.617, 6.44], [2.297, 5.399, 6.831], [6.555, 9.307, 9.113], [4.871, 0.419, 2.38], [7.046, 3.135, 8.883], [4.669, 2.644, 1.234], [8.542, 9.187, 7.364], [5.17, 0.103, 10.527], [7.907, 1.876, 0.377], [2.358, 9.481, 3.551], [7.092, 4.449, 0.641], [8.046, 5.558, 6.83], [9.014, 7.327, 5.051], [0.49, 0.006, 1.685]], "Si": [[3.757, 4.008, 0.714], [9.444, 6.244, 6.112], [3.079, 7.978, 4.042], [4.88, 5.44, 3.225], [6.449, 6.257, 7.526], [6.658, 1.165, 5.861], [8.572, 1.875, 1.926], [10.18, 2.811, 8.799], [4.33, 1.014, 0.981], [7.823, 3.418, 10.245], [9.952, 9.939, 2.555], [1.708, 2.692, 4.374], [6.945, 9.125, 7.523], [9.247, 7.744, 0.61], [10.389, 4.187, 4.008], [2.368, 8.79, 8.992], [3.009, 1.553, 6.836], [9.702, 1.699, 5.862], [0.494, 0.423, 8.049], [3.576, 6.878, 0.892], [1.577, 6.874, 6.757], [5.073, 9.21, 9.843]]}}, "structure_relaxed_by_dft": {"cubic_cell_side_angstrom": 10.565, "positions_angstrom": {"Mg": [[3.752, 0.176, 4.045], [0.956, 3.946, 6.798], [1.229, 9.714, 5.126], [8.364, 7.193, 3.195], [5.437, 2.382, 3.19], [5.97, 7.574, 4.685], [5.298, 3.328, 8.12], [3.865, 4.654, 5.713], [7.797, 3.545, 7.074], [9.053, 5.715, 8.912], [8.414, 0.207, 9.942], [7.592, 4.554, 2.483], [6.39, 6.322, 0.22], [6.574, 10.318, 3.169], [2.068, 9.471, 1.622], [1.268, 1.849, 1.643], [3.465, 5.624, 8.572], [4.364, 9.219, 6.504], [0.838, 4.889, 10.508], [2.655, 2.381, 9.434], [8.65, 9.341, 5.252], [9.881, 8.312, 8.517]], "N": [[5.139, 5.209, 7.314], [8.233, 0.914, 5.475], [6.131, 7.783, 6.784], [10.472, 6.709, 7.35], [4.83, 7.751, 0.09], [9.698, 2.867, 7.114], [2.523, 2.836, 5.846], [1.968, 7.784, 5.404], [10.538, 2.51, 4.585], [10.067, 1.116, 9.172], [4.368, 5.402, 1.555], [9.352, 3.92, 9.795]], "O": [[3.871, 9.396, 8.601], [9.82, 8.316, 2.06], [5.649, 0.934, 4.536], [2.78, 0.923, 0.503], [10.129, 6.676, 10.303], [1.885, 1.193, 8.025], [9.051, 8.975, 10.184], [2.182, 8.624, 10.516], [0.114, 0.394, 6.419], [4.72, 3.989, 3.94], [3.988, 6.39, 4.238], [2.955, 7.59, 2.261], [6.418, 5.959, 3.379], [1.428, 4.181, 3.62], [2.452, 7.4, 8.087], [6.138, 10.391, 6.784], [8.474, 0.202, 2.213], [2.441, 1.669, 3.342], [4.085, 1.916, 7.928], [2.159, 3.528, 0.821], [7.179, 6.378, 8.963], [7.907, 7.017, 1.231], [1.094, 3.559, 8.822], [9.968, 2.528, 1.882], [10.295, 4.995, 5.443], [9.322, 5.025, 3.112], [4.031, 3.951, 9.663], [7.289, 8.746, 3.871], [10.141, 9.843, 4.111], [2.565, 6.015, 10.44], [4.45, 8.797, 4.531], [3.099, 0.134, 5.983], [7.39, 2.594, 2.833], [0.979, 9.42, 8.318], [6.277, 2.619, 6.399], [2.293, 5.37, 6.805], [6.555, 9.279, 9.085], [4.837, 0.402, 2.357], [7.033, 3.112, 8.845], [4.642, 2.646, 1.238], [8.524, 9.151, 7.333], [5.187, 0.137, 10.474], [7.862, 1.87, 0.39], [2.338, 9.467, 3.539], [7.043, 4.439, 0.638], [8.015, 5.545, 6.788], [9.005, 7.318, 5.038], [0.485, 0.014, 1.657]], "Si": [[3.73, 4.016, 0.711], [9.422, 6.229, 6.095], [3.055, 7.957, 4.02], [4.853, 5.422, 3.212], [6.426, 6.241, 7.495], [6.625, 1.16, 5.835], [8.536, 1.871, 1.935], [10.134, 2.802, 8.781], [4.319, 1.021, 0.961], [7.786, 3.406, 10.219], [9.922, 9.91, 2.544], [1.723, 2.684, 4.356], [6.923, 9.097, 7.495], [9.225, 7.717, 0.616], [10.369, 4.177, 3.987], [2.375, 8.751, 8.977], [3.004, 1.537, 6.82], [9.669, 1.687, 5.841], [0.486, 0.415, 8.04], [3.544, 6.887, 0.873], [1.579, 6.847, 6.736], [5.074, 9.197, 9.817]]}}, "run_times": ["melt and quench on the learned potential PET-MAD-S 1.6 (with VASP's single points, to correct its pressure), 6 runs (104 atoms): 4,289 to 4,578 s each on 4 vCPUs (Intel Xeon).", "r²SCAN+rVV10 relaxation in VASP, 6 runs (104 atoms): 261 to 435 s each on 16 vCPUs (AMD EPYC, Intel Xeon).", "r²SCAN response to a field in VASP, 4 runs (104 atoms): 686 to 1,147 s each on 16 vCPUs (AMD EPYC).", "r²SCAN+rVV10 force constants in VASP, 4 runs (104 atoms): 374 to 498 s each on 16 vCPUs (AMD EPYC, Intel Xeon).", "r²SCAN+rVV10 elastic constants in VASP, 6 runs (104 atoms): 556 to 971 s each on 16 vCPUs (AMD EPYC).", "HSE06 levels in VASP, 4 runs (104 atoms): 77 to 151 s each on 16 vCPUs (AMD EPYC, Intel Xeon).", "r²SCAN optical spectrum in VASP, 4 runs (104 atoms): 385 to 596 s each on 16 vCPUs (AMD EPYC, Intel Xeon)."]}